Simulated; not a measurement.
{"material": "amorphous Si₅₉Al₄₁ oxynitride with 47% N", "family": "silicate glasses and oxynitrides", "design": {"base": "Si", "second": "Al", "second_percent": 41, "third": null, "third_percent": 0, "fourth": null, "fourth_percent": 0, "nitrogen": 47}, "nominal_atomic_percent": {"Al": 16.71, "N": 27.84, "O": 31.4, "Si": 24.05}, "method": "One cell of this glass, which learned potentials quenched from the melt and DFT then relaxed. One cell's values scatter about the glass's. Springs kept the hot anions from pairing. So fast a quench leaves more disorder than a real glass has, and the composition may really crystallise or unmix. VASP then calculated the cells in r²SCAN+rVV10 at one k-point, without spin. A cell counts as relaxed if no force is over 0.15 eV/Å. A learned potential proposes how the ions follow a strain or a field, and directions in which it slides are pinned. That can leave one cell's modulus a fifth too high. The moduli are Voigt's averages, an upper bound. Neighbours are counted within 1.32 times the cation's usual distance to its three nearest anions, and their means are over the cations. The mean bond length averages each kind of bond's median. The formation energy is from the elements' crystals and molecules, whose runs had their own cutoff and k-meshes, with no correction. The electrons' responses are plain r²SCAN's. The spectrum is of independent electrons on a finer mesh, with the empty bands raised by HSE06's shift. Tauc's line is fitted where α is 30,000 to 200,000 per cm, and no gap is given where it ends well below the cells' lowest transitions. The index is at 633 nm, from ε∞ in a finite field, with that spectrum's dispersion.", "check_against_measurements": {"summary": "Against measurements on dense films and bulk glasses of oxides and oxynitrides, this method's mean error, and its root-mean-square error in a change, were: density 1% low and 5% (45 cases); Young's modulus 18% low and 21% (29 cases); index 1% high and 3% (34 cases); dielectric constant κ 3% low and 37% (76 cases); Tauc gap 13% low and 23% (31 cases, and 1 with no value). Over amorphous materials of all sorts, they were 1% high and 2% for 50 bond lengths, and 1% high and 13% for 53 coordination numbers. No formation energy or thermal conductivity was compared.", "properties": {"density": {"bar": "met", "least_change_taken_as_resolved": "12%"}, "Young's modulus": {"bar": "missed, with an error in a change of 21% (23% among films), against a bar of 11% and 64% for predicting no change", "least_change_taken_as_resolved": "26%"}, "refractive index": {"bar": "missed, with an error in a change of 4.1% among films, against a bar of 3.5% and 19% for predicting no change", "least_change_taken_as_resolved": "7%"}, "dielectric constant κ": {"bar": "missed, with an error in a change of 37% (45% among films), against a bar of 15% and 90% for predicting no change", "least_change_taken_as_resolved": "57%"}, "Tauc gap": {"bar": "missed, with an error in a change of 23%, against a bar of 9% and 39% for predicting no change", "least_change_taken_as_resolved": "26%"}, "mean bond length": {"bar": "missed, with an error in a change of 2.7% among films, against a bar of 2% and 22% for predicting no change", "least_change_taken_as_resolved": "4%"}, "mean coordination number": {"bar": "missed, with an error in a change of 13% (15% among films), against a bar of 10% and 69% for predicting no change", "least_change_taken_as_resolved": "17%"}}}, "atoms_in_the_cell": {"Al": 17, "N": 29, "O": 32, "Si": 25}, "density_g_per_cm3": 3.095, "youngs_modulus_gpa": 217.371, "mean_coordination": 4.214, "mean_bond_length_angstrom": 1.772, "formation_energy_ev_per_atom": -2.114, "bulk_modulus_gpa": 152.851, "shear_modulus_gpa": 86.055, "failures": [], "structure_from_the_learned_potential": {"cubic_cell_side_angstrom": 10.377, "positions_angstrom": {"Al": [[6.473, 9.252, 4.435], [9.003, 6.082, 8.52], [4.083, 5.016, 8.981], [6.243, 1.111, 9.894], [3.581, 1.804, 2.772], [5.682, 2.898, 4.336], [1.424, 4.282, 8.212], [0.65, 1.558, 3.301], [2.455, 9.202, 3.26], [1.342, 6.692, 0.954], [2.124, 10.224, 8.149], [9.179, 2.951, 8.19], [1.137, 8.414, 5.718], [4.205, 0.639, 5.572], [7.571, 4.757, 6.124], [3.753, 0.358, 0.593], [3.849, 8.302, 5.611]], "N": [[5.047, 6.89, 5.967], [8.093, 5.287, 9.912], [9.392, 4.289, 1.932], [6.358, 3.083, 10.266], [0.96, 4.673, 4.252], [3.345, 4.911, 4.695], [0.335, 9.932, 8.162], [4.799, 2.534, 6.349], [9.358, 1.743, 3.914], [8.831, 4.09, 5.034], [3.881, 4.746, 0.377], [3.375, 3.245, 8.783], [2.281, 7.561, 4.489], [6.286, 0.882, 7.997], [4.974, 6.07, 2.997], [1.205, 3.975, 10.149], [5.708, 5.475, 8.42], [1.318, 7.586, 9.601], [1.963, 3.312, 6.625], [10.149, 9.736, 0.358], [6.264, 8.311, 8.317], [7.775, 6.45, 6.937], [2.366, 5.766, 2.204], [9.441, 2.262, 9.891], [9.45, 1.752, 6.79], [4.628, 3.471, 2.602], [7.382, 3.551, 7.702], [7.609, 6.615, 2.146], [8.306, 9.462, 6.825]], "O": [[2.591, 5.746, 8.094], [10.155, 7.434, 6.226], [5.81, 8.502, 3.042], [5.594, 7.401, 0.627], [7.816, 10.356, 9.592], [2.694, 10.307, 9.708], [9.301, 8.752, 2.753], [6.936, 2.613, 2.825], [1.507, 8.256, 1.887], [5.423, 1.262, 1.169], [2.191, 2.285, 3.988], [9.615, 6.325, 3.776], [5.168, 9.854, 10.135], [3.391, 10.359, 2.274], [3.085, 0.871, 7.089], [7.854, 7.962, 4.702], [0.331, 9.962, 5.552], [0.935, 10.239, 2.996], [0.58, 2.15, 1.705], [2.494, 8.406, 7.155], [3.019, 9.801, 4.897], [8.312, 0.88, 1.485], [3.939, 7.563, 9.162], [7.113, 2.169, 5.513], [4.738, 1.397, 4.072], [9.19, 7.777, 8.865], [10.02, 4.621, 7.979], [5.282, 9.552, 5.714], [3.057, 2.082, 0.967], [9.971, 6.65, 0.954], [6.104, 4.6, 5.034], [7.272, 0.202, 3.815]], "Si": [[8.013, 1.307, 2.993], [5.272, 8.303, 9.714], [3.92, 5.035, 2.048], [6.091, 6.809, 7.405], [3.344, 2.541, 7.264], [2.499, 7.342, 8.497], [2.126, 5.927, 3.881], [5.843, 2.827, 1.509], [2.815, 3.402, 0.031], [6.829, 4.371, 9.222], [8.826, 2.419, 5.345], [2.122, 3.708, 4.999], [8.606, 7.838, 6.252], [10.317, 3.243, 0.734], [9.809, 0.07, 6.814], [8.59, 7.42, 3.258], [7.157, 9.783, 8.049], [6.346, 2.242, 7.026], [8.688, 5.669, 1.098], [9.739, 4.682, 3.687], [5.981, 7.166, 2.182], [4.871, 5.677, 4.722], [0.201, 9.247, 1.906], [0.041, 8.714, 9.352], [9.1, 0.687, 0.081]]}}, "structure_relaxed_by_dft": {"cubic_cell_side_angstrom": 10.371, "positions_angstrom": {"Al": [[6.474, 9.257, 4.439], [9.002, 6.078, 8.518], [4.068, 5.034, 8.978], [6.237, 1.103, 9.885], [3.591, 1.799, 2.772], [5.696, 2.89, 4.322], [1.419, 4.277, 8.202], [0.659, 1.565, 3.297], [2.451, 9.197, 3.263], [1.343, 6.703, 0.957], [2.127, 10.215, 8.139], [9.168, 2.953, 8.185], [1.142, 8.417, 5.704], [4.207, 0.637, 5.57], [7.558, 4.756, 6.116], [3.754, 0.355, 0.597], [3.853, 8.299, 5.596]], "N": [[5.04, 6.882, 5.964], [8.087, 5.281, 9.907], [9.384, 4.285, 1.926], [6.357, 3.076, 10.261], [0.953, 4.661, 4.246], [3.333, 4.914, 4.696], [0.337, 9.929, 8.16], [4.791, 2.532, 6.339], [9.36, 1.761, 3.909], [8.821, 4.089, 5.033], [3.881, 4.739, 0.377], [3.392, 3.248, 8.776], [2.28, 7.557, 4.484], [6.278, 0.884, 7.99], [4.958, 6.077, 3.002], [1.201, 3.953, 10.127], [5.701, 5.468, 8.42], [1.332, 7.591, 9.603], [1.953, 3.304, 6.624], [10.136, 9.721, 0.364], [6.265, 8.303, 8.315], [7.771, 6.444, 6.936], [2.353, 5.756, 2.196], [9.429, 2.257, 9.877], [9.44, 1.751, 6.791], [4.635, 3.472, 2.602], [7.372, 3.552, 7.695], [7.597, 6.614, 2.145], [8.303, 9.455, 6.816]], "O": [[2.58, 5.744, 8.076], [10.157, 7.431, 6.203], [5.807, 8.509, 3.05], [5.566, 7.396, 0.635], [7.812, 10.345, 9.582], [2.696, 10.304, 9.7], [9.299, 8.745, 2.773], [6.935, 2.604, 2.821], [1.507, 8.253, 1.899], [5.416, 1.252, 1.166], [2.196, 2.285, 3.985], [9.617, 6.321, 3.762], [5.159, 9.844, 10.122], [3.387, 10.352, 2.279], [3.082, 0.872, 7.082], [7.836, 7.949, 4.706], [0.34, 9.965, 5.55], [0.931, 10.239, 2.999], [0.575, 2.138, 1.694], [2.494, 8.414, 7.156], [3.022, 9.796, 4.897], [8.311, 0.874, 1.486], [3.951, 7.531, 9.135], [7.106, 2.176, 5.508], [4.745, 1.39, 4.07], [9.196, 7.767, 8.848], [10.009, 4.626, 7.978], [5.288, 9.545, 5.723], [3.064, 2.084, 0.97], [9.968, 6.65, 0.944], [6.096, 4.592, 5.027], [7.287, 0.205, 3.829]], "Si": [[8.019, 1.304, 2.992], [5.271, 8.291, 9.703], [3.914, 5.034, 2.045], [6.082, 6.801, 7.403], [3.341, 2.542, 7.26], [2.498, 7.339, 8.488], [2.11, 5.922, 3.875], [5.839, 2.82, 1.506], [2.813, 3.397, 0.024], [6.82, 4.366, 9.221], [8.822, 2.419, 5.344], [2.114, 3.708, 5.0], [8.604, 7.831, 6.253], [10.302, 3.235, 0.725], [9.804, 0.069, 6.811], [8.579, 7.412, 3.263], [7.153, 9.78, 8.04], [6.337, 2.243, 7.022], [8.684, 5.67, 1.097], [9.725, 4.673, 3.681], [5.971, 7.17, 2.189], [4.863, 5.674, 4.717], [0.197, 9.243, 1.912], [0.046, 8.708, 9.349], [9.093, 0.681, 0.077]]}}, "run_times": ["melt and quench on the learned potential PET-MAD-S 1.6 (with VASP's single points, to correct its pressure), 2 runs (101 to 103 atoms): 4,541 to 4,815 s each on 4 vCPUs (AMD EPYC).", "r²SCAN+rVV10 relaxation in VASP, 6 runs (98 to 103 atoms): 208 to 480 s each on 16 vCPUs (AMD EPYC, Intel Xeon).", "r²SCAN response to a field in VASP, 4 runs (98 to 103 atoms): 492 to 886 s each on 16 vCPUs (AMD EPYC, Intel Xeon).", "r²SCAN+rVV10 force constants in VASP, 4 runs (98 to 103 atoms): 321 to 739 s each on 16 vCPUs (AMD EPYC, Intel Xeon).", "r²SCAN+rVV10 elastic constants in VASP, 6 runs (98 to 103 atoms): 546 to 1,036 s each on 16 vCPUs (AMD EPYC, Intel Xeon).", "HSE06 levels in VASP, 4 runs (98 to 103 atoms): 85 to 160 s each on 16 vCPUs (AMD EPYC, Intel Xeon).", "r²SCAN optical spectrum in VASP, 4 runs (98 to 103 atoms): 363 to 975 s each on 16 vCPUs (AMD EPYC).", "melt and quench on the learned potential PET-MAD-S 1.6, 4 runs (98 to 103 atoms): 4,893 to 6,686 s each on 4 vCPUs (AMD EPYC, Intel Xeon)."]}